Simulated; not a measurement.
{"title": "The resistivity that dilute Ti adds to CuAl", "method": "Plane-wave PAW DFT in our DFT code, at 570 eV with a Fermi–Dirac smearing of 0.1 eV. In a small cell of 80 sites, r²SCAN relaxed each defect from one or more shaken starts with no symmetry, and the lowest end was searched for lower electronic and magnetic states in each functional but LAK, which is run without spin, and only where r²SCAN finds no moment. A moment that gains under 0.01 eV is dropped. That form, and up to two within 0.2 eV of it, were then relaxed with their symmetry held in a large cell of 240 sites at the crystal's own lattice, which chose between them. The resistivity is that of a lone defect in the infinite metal, to all orders in the large cell's self-consistent potential (on 3×3×3 k-points), and is averaged over its equivalent sites and orientations. One at.% is one defect for each 100 of the crystal's atoms. PBEsol, RPBE and LAK take the same structure, scaled to their own volume of the crystal. It's the cold, dilute limit, with no phonons, clusters or Kondo effect, and with no spin–orbit coupling unless that is named.", "our tests": "In our r²SCAN tests on about ten symmetric defects in six good metals, a denser mesh or a smearing of 0.04 eV changed the resistivity by at most 2%, and a cell of half the size by at most 4% (or 5% for one very weak scatterer). On 28 impurities' places, about twice as many fresh starts of the same kinds found nothing lower by more than about 0.01 eV, but other kinds of start often did. The functionals' spread is no bound on the error. Where H, B, C, N, O, F, P, S, Cl or Ar stands for a host atom, it was also searched from farther off that site. That found a lower form or pair at about one site in five, as their records say. Other guests had that search only in a few roomy hosts. About 600 of the searched sites also had a wider search in VASP, which led to a still lower form or pair at about 4% of them, so some of the rest probably have one too.", "lab check": "This method passed its lab check on elemental metals. The main method differed from the measured residual resistivities of 67 solutes and vacancies, in 12 elemental metals, by 30% on average, where our limit for passing is 35%. The 6 vacancies were off by a factor of 1.6 on average (5 too high), and the 12 solutes in cobalt by a factor of 1.6 on average (11 too low). The worst was a magnetic solute, too low by a factor of 4.9 in r²SCAN, but within a quarter in three other functionals. The main method differed from 6 less certain values, among them Ru's only two, by a factor of 2.3 on average. We found no measurement for Rh, Ir or a compound.", "host": {"formula": "CuAl", "structure": "space group C2/m", "space group": "C2/m (12)", "a, b and c in r²SCAN, Å": [11.977, 4.065, 6.856], "α, β and γ, degrees": [90.0, 124.9, 90.0]}, "defects": [{"defect": "Ti on the Al site 2d", "the added resistivity in the dilute limit, in µΩ·cm per at.%, as a mean over directions": {"r²SCAN": 25.8, "PBEsol": 26.3, "RPBE": 25.6, "LAK": 25.5}, "the methods' range, as % of their mean": 3, "that resistivity along each axis, in r²SCAN": {"a": 31.4, "b": 20.1, "c": 21.6}, "that resistivity from the small cell, in r²SCAN": {"relaxed": 25.4, "with the host's atoms left on their sites": 24.5}, "the relaxed defect, in r²SCAN": {"nearest atoms' distances from it, Å (and those of their sites in the perfect crystal)": ["2 Cu at 2.43 (2.38)", "4 Cu at 2.60 (2.55)", "4 Al at 2.86 (2.87)", "2 Al at 2.90 (2.88)"], "largest move of a host atom, Å": 0.07, "swelling of the crystal at a fixed number of sites, Å³, from the stress": 4.5, "Bader charge, e": 1.26}, "search": {"starts": 1}}, {"defect": "Ti on the Al site 4i (number 1)", "the added resistivity in the dilute limit, in µΩ·cm per at.%, as a mean over directions": {"r²SCAN": 24.4, "PBEsol": 24.9, "RPBE": 24.1, "LAK": 24.3}, "the methods' range, as % of their mean": 3, "that resistivity along each axis, in r²SCAN": {"a": 30.1, "b": 20.3, "c": 23.2}, "that resistivity from the small cell, in r²SCAN": {"relaxed": 23.8, "with the host's atoms left on their sites": 22.1}, "the relaxed defect, in r²SCAN": {"nearest atoms' distances from it, Å (and those of their sites in the perfect crystal)": ["1 Cu at 2.50 (2.38)", "1 Cu at 2.60 (2.50)", "1 Cu at 2.61 (2.57)", "1 Cu at 2.65 (2.57)", "2 Cu at 2.70 (2.70)", "2 Al at 2.85 (2.86)", "2 Al at 2.85 (2.89)", "1 Al at 3.10 (3.15)"], "largest move of a host atom, Å": 0.12, "distance from the site's middle, Å": 0.1, "swelling of the crystal at a fixed number of sites, Å³, from the stress": 2.8, "Bader charge, e": 1.29}, "search": {"starts": 1}}, {"defect": "Ti on the Al site 4i (number 2)", "the added resistivity in the dilute limit, in µΩ·cm per at.%, as a mean over directions": {"r²SCAN": 18.2, "PBEsol": 19.0, "RPBE": 19.1, "LAK": 17.9}, "the methods' range, as % of their mean": 6, "that resistivity along each axis, in r²SCAN": {"a": 17.9, "b": 16.7, "c": 16.7}, "that resistivity from the small cell, in r²SCAN": {"relaxed": 18.0, "with the host's atoms left on their sites": 16.8}, "the relaxed defect, in r²SCAN": {"nearest atoms' distances from it, Å (and those of their sites in the perfect crystal)": ["2 Cu at 2.53 (2.46)", "2 Cu at 2.57 (2.51)", "2 Cu at 2.61 (2.59)", "1 Cu at 2.72 (2.69)", "1 Al at 2.84 (2.83)", "1 Cu at 2.84 (2.85)", "1 Al at 2.89 (2.96)", "1 Al at 2.99 (3.00)"], "largest move of a host atom, Å": 0.07, "distance from the site's middle, Å": 0.1, "swelling of the crystal at a fixed number of sites, Å³, from the stress": 3.1, "Bader charge, e": 1.34}, "search": {"starts": 1}}, {"defect": "Ti on the Cu site 2a", "the added resistivity in the dilute limit, in µΩ·cm per at.%, as a mean over directions": {"r²SCAN": 28.1, "PBEsol": 29.9, "RPBE": 26.9, "LAK": 26.7}, "the methods' range, as % of their mean": 11, "that resistivity along each axis, in r²SCAN": {"a": 36.1, "b": 22.2, "c": 25.8}, "that resistivity from the small cell, in r²SCAN": {"relaxed": 27.7, "with the host's atoms left on their sites": 29.8}, "the relaxed defect, in r²SCAN": {"nearest atoms' distances from it, Å (and those of their sites in the perfect crystal)": ["2 Cu at 2.55 (2.54)", "2 Cu at 2.56 (2.54)", "4 Al at 2.62 (2.50)", "2 Al at 2.72 (2.60)"], "largest move of a host atom, Å": 0.15, "swelling of the crystal at a fixed number of sites, Å³, from the stress": 12.6, "Bader charge, e": 0.93}, "search": {"starts": 1}}, {"defect": "Ti on the Cu site 4i (number 1)", "the added resistivity in the dilute limit, in µΩ·cm per at.%, as a mean over directions": {"r²SCAN": 36.2, "PBEsol": 36.8, "RPBE": 34.9, "LAK": 35.9}, "the methods' range, as % of their mean": 5, "that resistivity along each axis, in r²SCAN": {"a": 43.6, "b": 32.5, "c": 34.3}, "that resistivity from the small cell, in r²SCAN": {"relaxed": 36.2, "with the host's atoms left on their sites": 38.3}, "the relaxed defect, in r²SCAN": {"nearest atoms' distances from it, Å (and those of their sites in the perfect crystal)": ["1 Al at 2.52 (2.46)", "1 Cu at 2.54 (2.34)", "2 Cu at 2.59 (2.53)", "1 Cu at 2.59 (2.54)", "2 Al at 2.60 (2.44)", "1 Al at 2.65 (2.72)", "1 Al at 2.66 (2.48)", "2 Al at 2.78 (2.84)"], "largest move of a host atom, Å": 0.22, "distance from the site's middle, Å": 0.33, "swelling of the crystal at a fixed number of sites, Å³, from the stress": 11.0, "Bader charge, e": 0.9}, "search": {"starts": 1}}, {"defect": "Ti on the Cu site 4i (number 2)", "the added resistivity in the dilute limit, in µΩ·cm per at.%, as a mean over directions": {"r²SCAN": 40.0, "PBEsol": 40.3, "RPBE": 38.3, "LAK": 40.0}, "the methods' range, as % of their mean": 5, "that resistivity along each axis, in r²SCAN": {"a": 49.9, "b": 32.9, "c": 32.9}, "that resistivity from the small cell, in r²SCAN": {"relaxed": 39.6, "with the host's atoms left on their sites": 42.0}, "the relaxed defect, in r²SCAN": {"nearest atoms' distances from it, Å (and those of their sites in the perfect crystal)": ["1 Cu at 2.58 (2.53)", "1 Al at 2.59 (2.50)", "2 Al at 2.62 (2.51)", "2 Cu at 2.62 (2.56)", "2 Al at 2.64 (2.63)", "1 Cu at 2.64 (2.58)", "1 Al at 2.67 (2.52)", "1 Al at 2.71 (2.75)", "1 Cu at 3.13 (3.22)"], "largest move of a host atom, Å": 0.18, "distance from the site's middle, Å": 0.15, "swelling of the crystal at a fixed number of sites, Å³, from the stress": 9.9, "Bader charge, e": 0.92}, "search": {"starts": 1}}], "where it sits": {"about": "Each place's energy over the lowest one's, in eV, with any host atom that it replaces returned to the crystal. Vibrations are left out, and this doesn't say how much dissolves. The energies depend on the host's chemical potentials, and are given at the two outer bounds, where one of its own point defects costs nothing. A compound that forms a second phase first can stop an eV or more short of either. A functional is left out if those defects lack it, or if in it they would form by themselves. A place that is lowest at both bounds is lowest at any composition, and otherwise these don't settle it.", "at the bound that is rich in Cu": {"on the Al site 2d": {"r²SCAN": 0.36, "PBEsol": 0.32, "RPBE": 0.3}, "on the Al site 4i (number 1)": {"r²SCAN": 0.0, "PBEsol": 0.0, "RPBE": 0.0}, "on the Al site 4i (number 2)": {"r²SCAN": 0.16, "PBEsol": 0.17, "RPBE": 0.18}, "on the Cu site 2a": {"r²SCAN": 0.99, "PBEsol": 0.91, "RPBE": 0.73}, "on the Cu site 4i (number 1)": {"r²SCAN": 0.9, "PBEsol": 0.75, "RPBE": 0.6}, "on the Cu site 4i (number 2)": {"r²SCAN": 0.47, "PBEsol": 0.37, "RPBE": 0.27}}, "at the bound that is rich in Al": {"on the Al site 2d": {"r²SCAN": 0.79, "PBEsol": 0.88, "RPBE": 0.83}, "on the Al site 4i (number 1)": {"r²SCAN": 0.43, "PBEsol": 0.56, "RPBE": 0.52}, "on the Al site 4i (number 2)": {"r²SCAN": 0.59, "PBEsol": 0.73, "RPBE": 0.7}, "on the Cu site 2a": {"r²SCAN": 0.52, "PBEsol": 0.54, "RPBE": 0.46}, "on the Cu site 4i (number 1)": {"r²SCAN": 0.42, "PBEsol": 0.39, "RPBE": 0.33}, "on the Cu site 4i (number 2)": {"r²SCAN": 0.0, "PBEsol": 0.0, "RPBE": 0.0}}, "halfway between those": {"on the Al site 2d": {"r²SCAN": 0.36, "PBEsol": 0.41, "RPBE": 0.43}, "on the Al site 4i (number 1)": {"r²SCAN": 0.0, "PBEsol": 0.1, "RPBE": 0.13}, "on the Al site 4i (number 2)": {"r²SCAN": 0.16, "PBEsol": 0.26, "RPBE": 0.3}, "on the Cu site 2a": {"r²SCAN": 0.54, "PBEsol": 0.54, "RPBE": 0.46}, "on the Cu site 4i (number 1)": {"r²SCAN": 0.45, "PBEsol": 0.39, "RPBE": 0.33}, "on the Cu site 4i (number 2)": {"r²SCAN": 0.02, "PBEsol": 0.0, "RPBE": 0.0}}}, "series": ["The resistivity of Ti in place of an atom in conductors for wiring", "The resistivity of foreign atoms on the Al site 2d of CuAl", "The resistivity of foreign atoms on the Al site 4i (number 1) of CuAl", "The resistivity of foreign atoms on the Al site 4i (number 2) of CuAl", "The resistivity of foreign atoms on the Cu site 2a of CuAl", "The resistivity of foreign atoms on the Cu site 4i (number 1) of CuAl", "The resistivity of foreign atoms on the Cu site 4i (number 2) of CuAl"], "structures, in r²SCAN": {"crystal": {"primitive vectors, Å": [[0.0, -4.0646, 0.0], [-5.9887, 2.0323, 0.0005], [-2.067, 2.0323, -5.6235]], "atoms, Å": ["Al -4.0278 0 -2.8115", "Al -2.0112 -2.0323 -3.0278", "Al -6.0445 2.0323 -2.5952", "Al -1.4504 -2.0323 -0.0246", "Al -6.6052 2.0323 -5.5984", "Cu 0 0 0", "Cu -5.9096 0 -4.2724", "Cu -2.146 0 -1.3506", "Cu -3.792 -2.0323 -1.2823", "Cu -4.2636 2.0323 -4.3407"], "supercell, in primitive vectors": [[4, 1, 1], [-2, 1, 1], [-1, -3, 1]]}, "Ti on the Al site 2d": {"place in the crystal, Å": [-4.028, 0.0, -2.811], "nearest atoms, from there": ["Ti 0 0 0", "Cu -1.911 0 -1.505", "Cu 1.911 0 1.505", "Cu -0.253 -2.051 -1.575", "Cu 0.253 -2.051 1.575", "Cu -0.253 2.051 -1.575", "Cu 0.253 2.051 1.575", "Al -1.998 -2.043 0.202", "Al 1.998 -2.043 -0.202", "Al -1.998 2.043 0.202", "Al 1.998 2.043 -0.202", "Al 0.444 0 -2.863", "Al -0.444 0 2.863", "Cu -1.947 2.016 2.804", "Cu -1.947 -2.016 2.804", "Cu 1.947 2.016 -2.804", "Cu 1.947 -2.016 -2.804", "Al -3.964 0 -0.22", "Al 3.964 0 0.22", "Al 0 -4.059 0", "Al 0 4.059 0", "Al -2.589 -2.036 -2.82", "Al 2.589 -2.036 2.82", "Al -2.589 2.036 -2.82", "Al 2.589 2.036 2.82", "Al -3.418 0 2.789", "Al 3.418 0 -2.789"]}, "Ti on the Al site 4i (number 1)": {"place in the crystal, Å": [-2.011, -2.032, -3.028], "nearest atoms, from there": ["Ti 0.009 0 -0.099", "Cu -1.797 0 1.785", "Cu 2.188 0 -1.319", "Cu -0.132 -2.039 1.672", "Cu -0.132 2.039 1.672", "Cu -2.316 0 -1.366", "Cu -0.032 0 -2.701", "Al -2.008 -1.994 0.209", "Al -2.008 1.994 0.209", "Al 1.964 -2.012 0.41", "Al 1.964 2.012 0.41", "Al 0.532 0 2.955", "Al 1.388 -2.028 -2.52", "Al 1.388 2.028 -2.52", "Al -1.478 2.019 -2.567", "Al -1.478 -2.019 -2.567", "Al 3.98 0 0.217", "Al -0.003 -4.036 -0.007", "Al -0.003 4.036 -0.007", "Al -4.034 0 0.442", "Cu 2.01 -2.028 3.026", "Cu 2.01 2.028 3.026", "Cu 2.156 0 -3.911", "Al -2.537 2.035 3.062", "Al -2.537 -2.035 3.062", "Cu 3.782 -2.051 -1.319", "Cu 3.782 2.051 -1.319"]}, "Ti on the Al site 4i (number 2)": {"place in the crystal, Å": [-1.45, -2.032, -0.025], "nearest atoms, from there": ["Ti 0.072 0 -0.066", "Cu -0.754 2.065 1.304", "Cu -0.754 -2.065 1.304", "Cu 1.48 -2.096 0.018", "Cu 1.48 2.096 0.018", "Cu -0.719 -2.085 -1.334", "Cu -0.719 2.085 -1.334", "Cu -2.358 0 -1.285", "Cu -2.381 0 1.361", "Al -0.477 0 2.775", "Al 2.907 0 0.053", "Al -0.567 0 -2.982", "Al 1.385 -2.009 -2.536", "Al 1.385 2.009 -2.536", "Al 1.491 1.996 2.582", "Al 1.491 -1.996 2.582", "Al -3.051 2.027 0.046", "Al -3.051 -2.027 0.046", "Al -0.005 -4.084 0.003", "Al -0.005 4.084 0.003", "Al -2.596 -2.05 -2.791", "Al -2.596 2.05 -2.791", "Cu 3.613 2.044 1.379", "Cu 3.613 -2.044 1.379", "Cu 3.67 2.045 -1.262", "Cu 3.67 -2.045 -1.262", "Al 3.42 0 -2.781"]}, "Ti on the Cu site 2a": {"place in the crystal, Å": [0.0, 0.0, 0.0], "nearest atoms, from there": ["Ti 0 0 0", "Cu -2.148 0 -1.381", "Cu 2.148 0 1.381", "Cu -2.215 0 1.288", "Cu 2.215 0 -1.288", "Al -1.587 -2.085 -0.047", "Al 1.587 2.085 0.047", "Al 1.587 -2.085 0.047", "Al -1.587 2.085 -0.047", "Al 0.071 0 2.716", "Al -0.071 0 -2.716", "Al -1.923 2.01 2.772", "Al -1.923 -2.01 2.772", "Al 1.923 2.01 -2.772", "Al 1.923 -2.01 -2.772", "Cu 0 -4.034 0", "Cu 0 4.034 0", "Al -2.014 -2.058 -3.026", "Al 2.014 2.058 3.026", "Al 2.014 -2.058 3.026", "Al -2.014 2.058 -3.026", "Al -4.533 0 0.023", "Al 4.533 0 -0.023", "Cu -3.846 -2.047 -1.324", "Cu 3.846 2.047 1.324", "Cu 3.846 -2.047 1.324", "Cu -3.846 2.047 -1.324"]}, "Ti on the Cu site 4i (number 1)": {"place in the crystal, Å": [-5.91, 0.0, -4.272], "nearest atoms, from there": ["Ti 0.158 0 -0.291", "Al -2.041 0 1.185", "Al 1.899 0 1.527", "Al -0.126 -1.963 1.655", "Al -0.126 1.963 1.655", "Cu -2.18 0 -1.399", "Cu 1.723 -2.054 -0.037", "Cu 1.723 2.054 -0.037", "Al -0.812 -2.119 -1.434", "Al -0.812 2.119 -1.434", "Cu -0.053 0 -2.826", "Al 2.595 0 -1.355", "Cu 1.645 1.973 -2.619", "Cu 1.645 -1.973 -2.619", "Cu -0.001 -4.051 -0.009", "Cu -0.001 4.051 -0.009", "Cu -2.227 2.041 2.932", "Cu -2.227 -2.041 2.932", "Cu 2.155 -2.048 3.039", "Cu 2.155 2.048 3.039", "Cu -4.357 0 -0.069", "Al -3.652 2.043 -1.387", "Al -3.652 -2.043 -1.387", "Al -1.523 0 4.237", "Al 1.382 0 4.323", "Cu 3.892 2.071 -1.36", "Cu 3.892 -2.071 -1.36"]}, "Ti on the Cu site 4i (number 2)": {"place in the crystal, Å": [-3.792, -2.032, -1.282], "nearest atoms, from there": ["Ti 0.099 0 0.11", "Al -0.271 -2.059 -1.495", "Al -0.271 2.059 -1.495", "Al -2.239 0 -1.27", "Al 1.853 0 -1.8", "Cu -2.24 0 1.324", "Al -0.859 2.105 1.344", "Al -0.859 -2.105 1.344", "Cu 1.71 -2.047 -0.117", "Cu 1.71 2.047 -0.117", "Cu -0.125 0 2.683", "Al 2.522 0 1.24", "Cu -0.438 0 -2.97", "Cu 1.532 1.981 2.452", "Cu 1.532 -1.981 2.452", "Cu 0.001 -4.092 0.01", "Cu 0.001 4.092 0.01", "Cu -2.119 -2.05 -3.009", "Cu -2.119 2.05 -3.009", "Cu -4.362 0 -0.061", "Al -3.704 2.049 1.273", "Al -3.704 -2.049 1.273", "Al 1.804 0 4.088", "Al -2.17 0 3.938", "Al 3.789 -2.073 -1.334", "Al 3.789 2.073 -1.334"]}}, "run_times": ["r²SCAN relaxation of the perfect crystal in our DFT code (10 atoms): 43 s on 8 vCPUs (AMD EPYC).", "r²SCAN relaxations from several starts, without symmetry, in our DFT code, 6 runs (80 atoms): 597 to 2,068 s each on 16 vCPUs (AMD EPYC, AMD EPYC 9755, Intel Xeon, Intel Xeon 6975P-C).", "r²SCAN search for lower electronic states in our DFT code, 6 runs (80 atoms): 1,207 to 1,846 s each on 16 vCPUs (AMD EPYC 9755, Intel Xeon, Intel Xeon 6975P-C).", "PBEsol stresses of the perfect crystal, for its volume, in our DFT code (10 atoms): 108 s on 8 vCPUs (AMD EPYC).", "PBEsol search for lower electronic states in our DFT code, 6 runs (80 atoms): 265 to 692 s each on 16 vCPUs (AMD EPYC, AMD EPYC 9755, Intel Xeon).", "RPBE stresses of the perfect crystal, for its volume, in our DFT code (10 atoms): 80 s on 8 vCPUs (AMD EPYC).", "RPBE search for lower electronic states in our DFT code, 6 runs (80 atoms): 293 to 668 s each on 16 vCPUs (AMD EPYC, AMD EPYC 9755, Intel Xeon).", "r²SCAN relaxation in our DFT code, 2 runs (240 atoms): 386 to 689 s each on 16 vCPUs (Intel Xeon 6975P-C, Intel Xeon Platinum 8259CL).", "r²SCAN residual resistivity in our DFT code, 17 runs (80 to 240 atoms): 162 to 1,703 s each on 16 vCPUs (AMD EPYC, AMD EPYC 9755, AMD EPYC 9R45, Intel Xeon, Intel Xeon 6975P-C).", "PBEsol residual resistivity in our DFT code, 4 runs (240 atoms): 383 to 1,475 s each on 16 vCPUs (AMD EPYC, Intel Xeon, Intel Xeon 6975P-C).", "RPBE residual resistivity in our DFT code, 5 runs (240 atoms): 601 to 994 s each on 16 vCPUs (Intel Xeon, Intel Xeon 6975P-C).", "LAK stresses of the perfect crystal, for its volume, in our DFT code (10 atoms): 170 s on 8 vCPUs (AMD EPYC).", "LAK residual resistivity in our DFT code, in which at least one calculation stopped for want of memory, 5 runs: 282 to 815 s each on 16 vCPUs (AMD EPYC 9755, AMD EPYC 9R45, Intel Xeon 6975P-C).", "LAK residual resistivity in our DFT code, 5 runs (240 atoms): 35 to 51 s each on one H100.", "r²SCAN single point on the perfect supercell in our DFT code, 2 runs (80 to 240 atoms): 45 to 86 s each on 16 vCPUs (AMD EPYC).", "PBEsol single point on the perfect supercell in our DFT code (240 atoms): 87 s on 16 vCPUs (AMD EPYC).", "RPBE single point on the perfect supercell in our DFT code (240 atoms): 68 s on 16 vCPUs (AMD EPYC).", "r²SCAN stresses of the perfect crystal, for its volume, in our DFT code (10 atoms): 105 s on 8 vCPUs (AMD EPYC).", "r²SCAN relaxation in our DFT code, in which at least one calculation stopped for want of memory, 4 runs: 224 to 631 s each on 16 vCPUs (AMD EPYC, AMD EPYC 9755, Intel Xeon 6975P-C).", "r²SCAN relaxation in our DFT code, 4 runs (240 atoms): 26 to 30 s each on one H100.", "r²SCAN residual resistivity in our DFT code, in which at least one calculation stopped for want of memory: 433 s on 16 vCPUs (AMD EPYC).", "r²SCAN residual resistivity in our DFT code (240 atoms): 43 s on one H100.", "PBEsol residual resistivity in our DFT code, in which at least one calculation stopped for want of memory, 2 runs: 324 to 356 s each on 16 vCPUs (AMD EPYC).", "PBEsol residual resistivity in our DFT code, 2 runs (240 atoms): 33 s each on one H100.", "RPBE residual resistivity in our DFT code, in which at least one calculation stopped for want of memory: 1,554 s on 16 vCPUs (Intel Xeon).", "RPBE residual resistivity in our DFT code (240 atoms): 32 s on one H100.", "LAK residual resistivity in our DFT code (240 atoms): 433 s on 16 vCPUs (AMD EPYC)."]}